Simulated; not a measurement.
{"title": "Br₂ breaking the Si–Si back bond of (*Si)₂(*SiH)SiBr, on Si(100)-(2×1), with one H on each dimer atom", "sort": "cleavage of a back bond", "process": "chemical etching, by neutral molecules or atoms in a vacuum, with no ions, light or solvent", "equation": "(*Si)₂(*SiH)SiBr + Br₂(g) → (*Si)(*SiH)SiBr₂ + *SiBr", "notation": "A star marks an atom that is bound to the rest of the solid, a dot a dangling bond, and (g) one molecule or atom in the gas.", "surface": "Si(100)-(2×1), with one H on each dimer atom. On the reacting Si atom, Br took the place of H.", "molecules": ["Br₂, bromine"], "series": [{"series": "A molecule breaks one of a surface atom's bonds (the proton's relay: none; the surface: Si(100)-(2×1), with one H on each dimer atom; the site: 1; the bond: to *Si (a back bond); the atom's end groups: Br; the atom's bonds to the solid: 3)", "what_changes": "the etchant", "here": "Br₂"}, {"series": "A molecule breaks one of a surface atom's bonds (the etchant: Br₂; the proton's relay: none; the surface: Si(100)-(2×1), with one H on each dimer atom; the site: 1; the atom's end groups: Br; the atom's bonds to the solid: 3; the kind of bond: one to the solid)", "what_changes": "the bond", "here": "to *Si (a back bond)"}, {"series": "A molecule breaks one of a surface atom's bonds (the etchant: Br₂; the proton's relay: none; the surface: Si(100)-(2×1), with one H on each dimer atom; the site: 1; the bond: to *Si (a back bond); the atom's bonds to the solid: 3)", "what_changes": "the atom's end groups", "here": "Br"}, {"series": "A molecule breaks one of a surface atom's bonds (the etchant: Br₂; the proton's relay: none; the atom's end groups: Br; the atom's bonds to the solid: 3; the kind of bond: one to the solid)", "what_changes": "the surface and its site, and where an atom has unlike bonds the one that breaks", "here": "Si(100)-(2×1), with one H on each dimer atom; site 1; (*Si)₂(*SiH)SiBr; bond to *Si (a back bond)"}, {"series": "A molecule breaks one of a surface atom's bonds (the etchant: Br₂; the proton's relay: none; the surface: Si(100)-(2×1), with one H on each dimer atom; the site: 1; the atom's end groups at first: Br; the kind of bond: one to the solid; the earlier steps' gas: HBr)", "what_changes": "the number of earlier steps on that atom, and where an atom has unlike bonds the one that breaks", "here": "0, (*Si)₂(*SiH)SiBr, bond to *Si (a back bond)"}, {"series": "A molecule breaks one of a surface atom's bonds (the etchant: X₂; the proton's relay: none; the surface: Si(100)-(2×1), with one H on each dimer atom; the site: 1; the bond: to *Si (a back bond); the atom's end groups: X; the atom's bonds to the solid: 3)", "what_changes": "the halogen X", "here": "Br"}], "method": {"slab": "The slab was cut from the bulk crystal, with 7 atomic layers and an H-capped back. The lowest 2 layers and their H are held. For this record DFT relaxed all but the 32 held atoms of the slab's 80 (Si₅₆H₂₃Br), in a periodic cell of 10.87 by 10.87 Å at 90° (1.18 nm²) that is 25 Å high. The cell's sides and the held atoms' places were set beforehand, with our DFT code, another plane-wave PAW code.", "dft": "Plane-wave PAW DFT in VASP 6.6.1, with a cutoff of 500 eV, a 2×2 mesh of k-points shifted from Γ by 0.5 and 0.5 of a step, Gaussian smearing of 0.01 eV and a dipole correction. Each gas is one molecule in a box, at the same cutoff. The PAW datasets are VASP's Br_GW, H_GW and Si, whose projectors are applied in real space on slabs. Structures were converged on r²SCAN+rVV10's own forces, to 0.03 eV/Å unless a doubt says otherwise, by our optimiser, in which a learned potential only chooses the next point. Each energy is then a single point from a fresh start, with its total moment held at a whole number. Where a closed shell on a slab had orbitals that polarise easily, or a narrow gap, a start with opposed moments was tried too, and a triplet if that won, if the gap was narrow or, in r²SCAN+rVV10, if one atom had filled and empty levels close together. A molecule with a small gap was tried at other total moments. Other methods began from r²SCAN+rVV10's moments, and on a slab kept an open shell's total. The lowest state is given, and that search can miss a lower one. The values in HSE06-D3(BJ), rev-vdW-DF2 and RPBE are such single points on r²SCAN+rVV10's structures, and not those methods' own minima or saddles. RPBE has no dispersion term, so can put a state that dispersion binds, as it does a large adsorbed molecule, far too high. Short launches in RPBE start each run, seed its spins, and print the charges of r²SCAN+rVV10's orbitals, which they then hold still. Their energies and forces, of which VASP can warn, aren't used. HSE06's exact exchange is on VASP's coarser grid (PRECFOCK = Fast), which by an estimate puts about 1% of such cases off by 0.02 to 0.05 eV, or over 10% of a small value.", "search": "Paths were searched with the potential PET-MAD (PET-MAD-S 1.6, learned from r²SCAN without spin), with D3(BJ) added. From 2 choices of reacting atoms it relaxed 100 poses with the bonds half made, tried to climb from 6 of them to saddles, and drove the bonds from 26 other starts, and found 5 paths, repeats included. 3 of the lowest paths were then tried in DFT. A path, or another reaction altogether, may exist. Beside those counts, a second search from 24 new starts, with another learned potential, offered DFT no further path. Paths that begin after some other reaction were refused. That was so for 11 of the first search's tries, so another reaction may come first. Products with no other broken bond were also sought from every side of the bond. A further try sought open lines along which to lead the etchant to the bond, but none looked promising in PET-MAD, so DFT followed none.", "zero_point_terms": "They are harmonic, from the vibrations of 12 atoms at and around the reacting bonds, with all the others held. DFT's are from central differences of 0.03 Å, which soften the turning of an X–H, so that a free H₂'s or HF's reads up to about 200i cm⁻¹. "}, "known_errors": ["Where 17 saddles from the same search were set against experiments, mostly for small molecules on silicon and metals, r²SCAN+rVV10's energy from the gas was off by 0.38 eV on average (70% of their mean size), and too low in 16. Against seven measured activation energies of eliminations from silanes, halodisilanes and germanes in the gas, r²SCAN+rVV10 with zero-point terms was off by 0.18 eV on average (8%), and missed our mark on the changes between like reactions (0.28 eV off, or about 100% of their mean size). On those molecules ωB97M-V (7%) and CCSD(T) (5%) met our marks. The highest step of one atom's removal didn't predict the measured activation energies of eight whole etches of Si and SiO₂, and missed our mark. Three of those, all by halogens or their atoms, had a stage for which no path to a stable product was found, and the other five were off by 0.8 eV on average (about 80%). These checks, and any counts of repeated searches, are from calculations in our DFT code, another code. The quickest 26 of 28 steps that were searched afresh in both codes had the same sort of outcome, though in one a search found only a part of the path. Their r²SCAN+rVV10 barriers and other energies differed by a mean 0.018 eV (under 2%), and by at most 0.05 eV but for two reaction energies (0.13 and 0.28 eV), whose searches probably found different products. The other 2 weren't compared.", "In a random 44 steps with a whole barrier, a harder search from another seed moved that by a mean 0.04 eV (3%), and lowered no highest saddle by over 0.05 eV, but in two it found only a barrier 0.3 or 0.5 eV (5 or 48%) higher. Of eight with a partial or stray path, it lowered one by 1.05 eV (75% of those barriers' mean). Of 11 with no barrier, it gave a saddle in one. ", "Energies are electronic ones, extrapolated to no smearing, with no zero-point, thermal or entropy terms and no spin–orbit coupling. They hold for this slab and coverage, and the slab's size wasn't varied for this case."], "doubts": ["In this step both of the molecule's halves form new bonds. A step in which one atom is taken and the rest escapes as a radical wasn't searched, and may be easier.", "This is the flat monohydride, whereas a wafer that was last cleaned in HF is rougher and richer in H."], "reacting_bonds": {"mechanism_searched": "The reacting Si atom gains Br, and the Si atom from which it parts gains Br.", "where_the_product's_search_began": "directly", "bonds_to_form": ["Si49–Br81", "Si48–Br82"], "bonds_to_break": ["Br81–Br82", "Si49–Si48"]}, "outcome": "No path for this step was found, so the barrier is unknown. The search ended thus: “The search hadn't ended after 540 DFT calculations.” The product is the lowest that a separate search with the potential found, relaxed by DFT.", "values": [{"quantity": "barrier", "definition": "No path was found.", "eV": null}, {"quantity": "adsorption energy", "definition": "The energy of the adsorbed complex less that of the reactants apart. It's negative where the gas binds, before it reacts. Only places near the reacting sites were searched.", "eV": {"r²SCAN+rVV10": -0.37, "HSE06-D3(BJ)": -0.44, "rev-vdW-DF2": -0.42, "RPBE": 0.09}, "agreement": "The slab's 3 methods with dispersion agree on the sign, and span 0.07 eV, or 19% of r²SCAN+rVV10's value. RPBE, without dispersion, has the opposite sign to r²SCAN+rVV10.", "zero_point_term_to_add_eV": {"r²SCAN+rVV10": 0.01}}, {"quantity": "reaction energy", "definition": "The energy of the surface after the step less that of the reactants apart. It's negative where the step releases energy.", "eV": {"r²SCAN+rVV10": -0.86, "HSE06-D3(BJ)": -0.92, "rev-vdW-DF2": -0.88, "RPBE": 0.27}, "agreement": "The slab's 3 methods with dispersion agree on the sign, and span 0.06 eV, or 7% of r²SCAN+rVV10's value. RPBE, without dispersion, has the opposite sign to r²SCAN+rVV10.", "zero_point_term_to_add_eV": {"r²SCAN+rVV10": 0.02}}], "states": {"about": "All of these are r²SCAN+rVV10's, unless a key names another method. An atom's number is its place in the cell, and a bonded neighbour is any atom within about 1.3 times the sum of the covalent radii, which at a saddle can be a mere contact. Energies count from the surface before the step, with any arriving gas far away. Stiff vibrations are the harmonic ones above 1300 cm⁻¹, of the atoms around the reacting bonds alone. A slab's gap and edges are those of the whole thin slab at its k-points, surface states and underside included, so they aren't the material's own. Those points omit Γ, so they can overstate even the slab's gap, and serve only to compare states. Where a molecule has no bound empty level, its LUMO is a state of its box. The dipole is the whole cell's, and is positive where its positive end is on top. Bader's charges are left out where their basins were doubtful, and on a slab with covalent bonds between like atoms, where their signs can mislead. Hirshfeld's are on another scale, and are usually several times smaller. ", "in_order": [{"state": "the surface before the step", "is": "a minimum", "lengths_Å": {"Si49–Si48": 2.35}, "stiff_vibrations_per_cm": [2164, 2165], "bonded_neighbours_Å": {"Si48": "Si36 2.35, Si49 2.35, Si56 2.36, Si33 2.38", "Si49": "Br80 2.25, Si41 2.35, Si48 2.35, Si52 2.41"}, "hirshfeld_charges_e": {"Si48": -0.01, "Si49": 0.08}, "gap_eV": {"r²SCAN+rVV10": 1.67, "HSE06-D3(BJ)": 2.1}, "band_edges_from_the_vacuum_eV": {"r²SCAN+rVV10": {"highest_filled": -5.45, "lowest_empty": -3.78}, "HSE06-D3(BJ)": {"highest_filled": -5.72, "lowest_empty": -3.61}}, "dipole_e_Å": -0.09}, {"state": "the arriving gas", "is": "a molecule of Br₂", "lengths_Å": {"Br81–Br82": 2.29}, "bonded_neighbours_Å": {"Br81": "Br82 2.29", "Br82": "Br81 2.29"}, "hirshfeld_charges_e": {"Br81": 0.0, "Br82": 0.0}, "homo_lumo_gap_eV": {"r²SCAN+rVV10": 2.64, "HSE06-D3(BJ)": 3.7}}, {"state": "the adsorbed complex", "is": "a minimum off the path, the lowest that was found with the gas whole, which may lie at another site", "energy_eV": -0.37, "lengths_Å": {"Br81–Br82": 2.35, "Br82–H74": 2.12, "Br82–Si51": 3.32}, "stiff_vibrations_per_cm": [2170, 2177], "bonded_neighbours_Å": {"Si51": "H74 1.52, Si43 2.35, Si46 2.35, Si56 2.41", "H74": "Si51 1.52", "Br81": "Br82 2.35", "Br82": "Br81 2.35"}, "hirshfeld_charges_e": {"Si51": 0.07, "H74": -0.07, "Br81": -0.04, "Br82": 0.05}, "gap_eV": {"r²SCAN+rVV10": 1.28, "HSE06-D3(BJ)": 1.86}, "dipole_e_Å": -0.27}, {"state": "the surface after the step", "is": "a minimum", "energy_eV": -0.86, "lengths_Å": {"Si49–Br81": 2.25, "Si48–Br82": 2.33, "Br81–Br82": 4.76, "Si49–Si48": 3.86}, "stiff_vibrations_per_cm": [2164, 2185], "bonded_neighbours_Å": {"Si48": "Br82 2.33, Si33 2.34, Si56 2.35, Si36 2.42", "Si49": "Br81 2.25, Br80 2.29, Si52 2.34, Si41 2.57", "Br81": "Si49 2.25", "Br82": "Si48 2.33"}, "hirshfeld_charges_e": {"Si48": 0.08, "Si49": 0.15, "Br81": -0.05, "Br82": -0.01}, "gap_eV": {"r²SCAN+rVV10": 1.72, "HSE06-D3(BJ)": 2.16}, "band_edges_from_the_vacuum_eV": {"r²SCAN+rVV10": {"highest_filled": -5.61, "lowest_empty": -3.89}, "HSE06-D3(BJ)": {"highest_filled": -5.89, "lowest_empty": -3.72}}, "dipole_e_Å": -0.19}]}, "structures": {"about": "Positions in Å of the reacting groups and the atoms that hold them, with the vacuum along +z. The minima and saddles are r²SCAN+rVV10's. The slab is periodic in its plane, so two bonded atoms may be printed a cell apart.", "the surface before the step": "Si33 -0.01 5.44 12.48; Si36 2.72 2.71 12.23; Si41 4.16 6.73 13.71; Si48 1.42 3.99 13.71; Si49 3.23 4.93 14.89; Si52 4.93 3.22 14.94; Si56 0.51 2.21 14.94; Br80 2.63 5.53 16.98", "the surface after the step": "Si33 -0.13 5.43 12.31; Si36 2.75 2.87 12.39; Si41 4.25 6.55 13.99; Si48 1.10 4.03 13.71; Si49 4.26 4.74 15.82; Si52 5.46 2.92 14.99; Si56 0.41 2.15 14.94; Br80 2.77 3.49 17.04; Br81 5.37 5.59 17.58; Br82 1.24 5.79 15.23"}, "run_times": ["r²SCAN+rVV10 relaxation in VASP, with the learned potential PET-MAD choosing the steps (80 atoms): 707 s on 16 vCPUs (AMD EPYC).", "r²SCAN+rVV10 single point in VASP, after a rough start in RPBE, 14 runs (80 to 82 atoms): 237 to 1,780 s each on 32 vCPUs (AMD EPYC, Intel Xeon).", "search for the step's paths with the learned potential PET-MAD and D3(BJ), 2 runs (82 atoms): 1,362 to 3,995 s each on 16 vCPUs (AMD EPYC).", "starts for a second search with the learned potential PET-MAD and D3(BJ), 2 runs (82 atoms): 166 to 222 s each on 8 vCPUs (AMD EPYC).", "searches for saddles and their ends with a learned potential, and not DFT, 2 runs (82 atoms): 155 s each on one shared H100.", "r²SCAN+rVV10 relaxation in VASP, with the learned potential PET-MAD choosing the steps, 10 runs (80 to 82 atoms): 162 to 903 s each on 32 vCPUs (AMD EPYC, Intel Xeon).", "r²SCAN+rVV10 relaxation of a molecule in VASP, with the learned potential PET-MAD choosing the steps (2 atoms): 223 s on 8 vCPUs (AMD EPYC).", "r²SCAN+rVV10 single point of a molecule in VASP, after a rough start in RPBE (2 atoms): 199 s on 8 vCPUs (AMD EPYC).", "r²SCAN+rVV10 search for saddles and their ends in VASP, with the learned potential PET-MAD choosing the steps, 2 runs (82 atoms): 9,745 to 58,147 s each on 32 vCPUs (AMD EPYC, Intel Xeon).", "search for the lowest product with the learned potential PET-MAD and D3(BJ) (82 atoms): 218 s on 16 vCPUs (AMD EPYC).", "rev-vdW-DF2 single point of a molecule in VASP, after a rough start in RPBE (2 atoms): 129 s on 8 vCPUs (Intel Xeon).", "RPBE single point of a molecule in VASP, after a rough start in RPBE (2 atoms): 41 s on 8 vCPUs (AMD EPYC).", "HSE06-D3(BJ) single point of a molecule in VASP, after a rough start in RPBE (2 atoms): 54 s on 8 vCPUs (Intel Xeon).", "rev-vdW-DF2 single point in VASP, after a rough start in RPBE, 7 runs (80 to 82 atoms): 224 to 661 s each on 16 vCPUs (AMD EPYC, Intel Xeon).", "RPBE single point in VASP, after a rough start in RPBE, 7 runs (80 to 82 atoms): 127 to 478 s each on 16 vCPUs (AMD EPYC, Intel Xeon).", "HSE06-D3(BJ) single point in VASP, after a rough start in RPBE, 7 runs (80 to 82 atoms): 500 to 5,183 s each on 32 vCPUs (AMD EPYC, Intel Xeon).", "r²SCAN+rVV10 force constants by finite differences in VASP, 7 runs (80 to 82 atoms): 4,769 to 7,989 s each on 32 vCPUs (AMD EPYC, Intel Xeon).", "r²SCAN+rVV10 force constants by finite differences in VASP (2 atoms): 281 s on 8 vCPUs (AMD EPYC).", "single points on a second search's paths with the learned potential PET-MAD and D3(BJ) (82 atoms): 41 s on 4 vCPUs (AMD EPYC).", "search for open lines to the bond with the learned potential PET-MAD and D3(BJ) (82 atoms): 221 s on 16 vCPUs (Intel Xeon).", "search for an intact product with the learned potential PET-MAD and D3(BJ) (82 atoms): 216 s on 16 vCPUs (Intel Xeon)."]}